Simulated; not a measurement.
{"formula": "SrRuO4F", "space_group": "C2/m", "property": "effective masses", "method": {"name": "r²SCAN without spin–orbit coupling or phonons, as the bare bands' conductivity masses, averaged over each edge's carriers at 300 K", "program": "The DFT code and BoltzTraP2 26.3.1"}, "notes": ["A carrier's mass is the harmonic mean over directions.", "The distance to the next band is the least at one k-point, among the states within 0.1 eV of the edge.", "The moments are held in their order, which a real crystal may have lost at 300 K. Another order, even of nearly the same energy, can halve or double a heavy mass.", "Values are capped at 50 mₑ. A heavier mass is only rough, and the interpolation's noise can make it far too light.", "The remaining notes are on the crystal's structure and ground state.", "r²SCAN can choose the wrong magnetic order, or give one to a crystal that really has none."], "caution": "Some of these results are doubtful; see the notes after them.", "structure": {"cell": {"a": 8.531, "b": 7.898, "c": 7.286, "beta": 99.05}, "sites": [["Sr", "4i", 0.1995, 0, 0.1509], ["Ru", "4i", 0.3238, 0, 0.7306], ["O", "4i", 0.2156, 0, 0.5131], ["O", "4i", 0.4826, 0, 0.3159], ["O", "8j", 0.1681, 0.3215, 0.128], ["F", "4i", 0.0748, 0, 0.8254]], "relaxed_in": "r²SCAN", "starting_structure": "a calculated one from the Alexandria database"}, "values": {"electron_mass_mₑ": 14, "electron_masses_by_direction_mₑ": {"along a": 10, "along b": 11, "normal to the ab plane": 34}, "electron_density_of_states_mass_mₑ": 8.1, "effective_density_of_conduction_states_at_300_K_per_cm3": 5.8e+20, "distance_to_the_next_conduction_band_of_its_spin_eV": 0.0, "hole_mass_mₑ": "over 50", "hole_masses_by_direction_mₑ": {"along b": "over 50", "at 2° from c": "over 50", "at 2° from the normal to the bc plane": "over 50"}, "hole_density_of_states_mass_mₑ": 28, "effective_density_of_valence_states_at_300_K_per_cm3": 3.8e+21, "distance_to_the_next_valence_band_of_its_spin_eV": 0.0}, "ground_state": {"method": "r²SCAN", "program": "dft", "energy_above_hull_meV_per_atom": 147, "magnetic_order": "antiferromagnetic"}, "notes_on_the_results": {"notes": ["Holes: 96 mₑ along b, 200 at 2° from c and 820 at 2° from the normal to the bc plane, with a harmonic mean of 180. Their density-of-states mass, with all bands and valleys, is 28.3 mₑ. At the edge's own wavevector, the next band of its spin lies 0.02 eV lower. Among the states within 0.1 eV of the edge, that vertical distance falls to zero.", "The gap of these bands, 0.32 eV, is well under HSE06's, 1.69, so their edges may be other states than the real ones, or have other shapes.", "The magnetic cell is twice as large as the crystal's primitive cell. That folds the bands, so the next band can be the same one, brought from another wavevector.", "The remaining notes are on the crystal's structure and ground state.", "The crystal's relaxation moved far from the starting structure.", "Against the structure on which the magnetic orders were first compared, the lowest one's relaxation strains the crystal by up to 1.4% and shifts atoms by up to 0.09 Å.", "Without a U, the gap in r²SCAN of a compound with moments on an open d shell can be several times too narrow.", "The ground state leaves out spin–orbit coupling, which is strong on Ru, and can change or remove the moments, and with them the order and any gap."], "on_the_method": {"known_error": "We have no test on magnets or on bands as narrow as its electrons' and holes', whose masses depend strongly on the functional, and whose real carriers often hop as small polarons."}}, "run_times": {"this_property": ["r²SCAN single point with band energies, 4 runs (28 atoms, 96 k-points, spin-polarised): from 42 s (bands at 40 k-points) to 2.1 min (bands at 320 k-points) on 16 vCPUs (AMD EPYC), summing to 5.8 min.", "BoltzTraP2, band interpolation and Boltzmann transport (28 atoms, 12 bands, 103 irreducible k-points): 4 s on 4 vCPUs (AMD EPYC).", "Together these used 94 vCPU-minutes."]}}